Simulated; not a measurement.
{"formula": "K2Mg(H2P2O7)2·2H2O", "space_group": "P-1", "property": "infrared spectrum", "method": {"name": "r²SCAN, from the harmonic vibrations at Γ and the Born charges", "program": "dft", "known_error": "In our tests of r²SCAN on 200 measured infrared and Raman lines of 41 crystals, half of the frequencies were within 1.6% and nine in ten within 7%, soft ones worst, but no intensity was compared with a measurement."}, "notes": ["By symmetry, the optical modes are 45Ag, seen in Raman spectra alone; and 45Au, seen in infrared spectra alone.", "Only a few kinds of bond are examined in naming a mode's motion, so it may also stretch others.", "The lines are at their harmonic, transverse frequencies. Stability away from Γ wasn't calculated. Intensities are areas, averaged over directions and for a mole of the formula as it's written. A relative one has the largest as 100, and is null where symmetry forbids the line. Only the main shares of the kinetic energy are given.", "The remaining notes are on the crystal's structure and ground state.", "The gap in r²SCAN is typically 20 to 30% too narrow, by our tests."], "caution": "Some of these results are doubtful; see the notes after them.", "values": {"infrared_active_lines": 45, "strongest_line_cm-1": 2627, "its_intensity_km_per_mol": 8139, "total_intensity_km_per_mol": 34563, "highest_polar_longitudinal_frequency_cm-1": 3477, "lines": [{"frequency_cm-1": 53, "symmetry": "Ag", "relative_intensity": null, "raman_active": true, "kinetic_energy": "O 66%, P 30%", "motion": "shifts H₂P₂O₇ groups"}, {"frequency_cm-1": 64, "symmetry": "Ag", "relative_intensity": null, "raman_active": true, "kinetic_energy": "K 83%"}, {"frequency_cm-1": 67, "symmetry": "Au", "relative_intensity": 0, "raman_active": false, "kinetic_energy": "K 68%, O 25%"}, {"frequency_cm-1": 74, "symmetry": "Ag", "relative_intensity": null, "raman_active": true, "kinetic_energy": "K 47%, O 42%"}, {"frequency_cm-1": 75, "symmetry": "Au", "relative_intensity": 0, "raman_active": false, "kinetic_energy": "O 69%, K 21%", "motion": "turns H₂P₂O₇ groups"}, {"frequency_cm-1": 91, "symmetry": "Ag", "relative_intensity": null, "raman_active": true, "kinetic_energy": "O 64%, K 26%"}, {"frequency_cm-1": 94, "symmetry": "Au", "relative_intensity": 0, "raman_active": false, "kinetic_energy": "O 62%, K 32%"}, {"frequency_cm-1": 104, "symmetry": "Ag", "relative_intensity": null, "raman_active": true, "kinetic_energy": "O 54%, K 34%"}, {"frequency_cm-1": 112, "symmetry": "Au", "relative_intensity": 0, "raman_active": false, "kinetic_energy": "O 54%, K 41%"}, {"frequency_cm-1": 122, "symmetry": "Ag", "relative_intensity": null, "raman_active": true, "kinetic_energy": "O 63%, K 20%, P 16%"}, {"frequency_cm-1": 127, "symmetry": "Ag", "relative_intensity": null, "raman_active": true, "kinetic_energy": "O 62%, P 24%"}, {"frequency_cm-1": 135, "symmetry": "Au", "relative_intensity": 1, "raman_active": false, "kinetic_energy": "K 70%, O 21%"}, {"frequency_cm-1": 141, "symmetry": "Ag", "relative_intensity": null, "raman_active": true, "kinetic_energy": "K 54%, O 36%"}, {"frequency_cm-1": 152, "symmetry": "Au", "relative_intensity": 0, "raman_active": false, "kinetic_energy": "O 71%, P 19%", "motion": "turns H₂P₂O₇ groups"}, {"frequency_cm-1": 152, "symmetry": "Ag", "relative_intensity": null, "raman_active": true, "kinetic_energy": "O 73%"}, {"frequency_cm-1": 170, "symmetry": "Au", "relative_intensity": 0, "raman_active": false, "kinetic_energy": "O 75%"}, {"frequency_cm-1": 172, "symmetry": "Ag", "relative_intensity": null, "raman_active": true, "kinetic_energy": "O 83%"}, {"frequency_cm-1": 179, "symmetry": "Au", "relative_intensity": 0, "raman_active": false, "kinetic_energy": "O 82%"}, {"frequency_cm-1": 194, "symmetry": "Ag", "relative_intensity": null, "raman_active": true, "kinetic_energy": "O 86%"}, {"frequency_cm-1": 203, "symmetry": "Au", "relative_intensity": 0, "raman_active": false, "kinetic_energy": "O 78%"}, {"frequency_cm-1": 209, "symmetry": "Ag", "relative_intensity": null, "raman_active": true, "kinetic_energy": "O 81%, P 15%", "motion": "turns H₂P₂O₇ groups"}, {"frequency_cm-1": 214, "symmetry": "Au", "relative_intensity": 0, "raman_active": false, "kinetic_energy": "O 69%, Mg 23%"}, {"frequency_cm-1": 232, "symmetry": "Au", "relative_intensity": 3, "raman_active": false, "kinetic_energy": "O 78%"}, {"frequency_cm-1": 244, "symmetry": "Ag", "relative_intensity": null, "raman_active": true, "kinetic_energy": "O 86%", "motion": "bends H₂P₂O₇ groups"}, {"frequency_cm-1": 256, "symmetry": "Ag", "relative_intensity": null, "raman_active": true, "kinetic_energy": "O 87%", "motion": "shifts H₂O groups"}, {"frequency_cm-1": 262, "symmetry": "Au", "relative_intensity": 0, "raman_active": false, "kinetic_energy": "O 78%"}, {"frequency_cm-1": 281, "symmetry": "Au", "relative_intensity": 0, "raman_active": false, "kinetic_energy": "O 75%", "motion": "bends H₂P₂O₇ groups"}, {"frequency_cm-1": 303, "symmetry": "Ag", "relative_intensity": null, "raman_active": true, "kinetic_energy": "O 95%", "motion": "bends H₂P₂O₇ groups"}, {"frequency_cm-1": 314, "symmetry": "Ag", "relative_intensity": null, "raman_active": true, "kinetic_energy": "O 93%", "motion": "bends H₂P₂O₇ groups"}, {"frequency_cm-1": 325, "symmetry": "Au", "relative_intensity": 3, "raman_active": false, "kinetic_energy": "O 71%", "motion": "bends H₂P₂O₇ groups"}, {"frequency_cm-1": 334, "symmetry": "Au", "relative_intensity": 4, "raman_active": false, "kinetic_energy": "Mg 56%, O 36%"}, {"frequency_cm-1": 346, "symmetry": "Ag", "relative_intensity": null, "raman_active": true, "kinetic_energy": "O 88%"}, {"frequency_cm-1": 364, "symmetry": "Au", "relative_intensity": 0, "raman_active": false, "kinetic_energy": "O 58%, Mg 33%", "motion": "bends H₂P₂O₇ groups"}, {"frequency_cm-1": 369, "symmetry": "Au", "relative_intensity": 5, "raman_active": false, "kinetic_energy": "O 72%, Mg 18%", "motion": "bends H₂P₂O₇ groups"}, {"frequency_cm-1": 376, "symmetry": "Ag", "relative_intensity": null, "raman_active": true, "kinetic_energy": "O 83%", "motion": "bends H₂P₂O₇ groups"}, {"frequency_cm-1": 402, "symmetry": "Au", "relative_intensity": 0, "raman_active": false, "kinetic_energy": "O 76%, Mg 20%", "motion": "bends H₂P₂O₇ groups"}, {"frequency_cm-1": 409, "symmetry": "Ag", "relative_intensity": null, "raman_active": true, "kinetic_energy": "O 92%", "motion": "bends H₂P₂O₇ groups"}, {"frequency_cm-1": 434, "symmetry": "Au", "relative_intensity": 1, "raman_active": false, "kinetic_energy": "O 61%, Mg 32%", "motion": "stretches Mg–O"}, {"frequency_cm-1": 453, "symmetry": "Ag", "relative_intensity": null, "raman_active": true, "kinetic_energy": "O 69%, P 27%", "motion": "bends H₂P₂O₇ groups"}, {"frequency_cm-1": 468, "symmetry": "Au", "relative_intensity": 4, "raman_active": false, "kinetic_energy": "O 76%", "motion": "bends H₂P₂O₇ groups"}, {"frequency_cm-1": 474, "symmetry": "Ag", "relative_intensity": null, "raman_active": true, "kinetic_energy": "O 83%, P 16%", "motion": "bends H₂P₂O₇ groups"}, {"frequency_cm-1": 474, "symmetry": "Au", "relative_intensity": 7, "raman_active": false, "kinetic_energy": "O 67%, P 24%", "motion": "bends H₂P₂O₇ groups"}, {"frequency_cm-1": 510, "symmetry": "Ag", "relative_intensity": null, "raman_active": true, "kinetic_energy": "O 81%, P 15%", "motion": "bends H₂P₂O₇ groups"}, {"frequency_cm-1": 510, "symmetry": "Au", "relative_intensity": 3, "raman_active": false, "kinetic_energy": "O 75%, P 23%", "motion": "bends H₂P₂O₇ groups"}, {"frequency_cm-1": 532, "symmetry": "Ag", "relative_intensity": null, "raman_active": true, "kinetic_energy": "O 69%, P 27%", "motion": "bends H₂P₂O₇ groups"}, {"frequency_cm-1": 533, "symmetry": "Au", "relative_intensity": 4, "raman_active": false, "kinetic_energy": "O 75%, P 21%", "motion": "bends H₂P₂O₇ groups"}, {"frequency_cm-1": 550, "symmetry": "Ag", "relative_intensity": null, "raman_active": true, "kinetic_energy": "O 74%, P 23%", "motion": "bends H₂P₂O₇ groups"}, {"frequency_cm-1": 571, "symmetry": "Au", "relative_intensity": 4, "raman_active": false, "kinetic_energy": "O 68%, P 23%", "motion": "bends H₂P₂O₇ groups"}, {"frequency_cm-1": 580, "symmetry": "Au", "relative_intensity": 0, "raman_active": false, "kinetic_energy": "O 76%, P 22%", "motion": "bends H₂P₂O₇ groups"}, {"frequency_cm-1": 583, "symmetry": "Ag", "relative_intensity": null, "raman_active": true, "kinetic_energy": "O 76%, P 22%", "motion": "bends H₂P₂O₇ groups"}, {"frequency_cm-1": 667, "symmetry": "Au", "relative_intensity": 3, "raman_active": false, "kinetic_energy": "H 90%", "motion": "turns H₂O groups"}, {"frequency_cm-1": 668, "symmetry": "Ag", "relative_intensity": null, "raman_active": true, "kinetic_energy": "H 92%", "motion": "turns H₂O groups"}, {"frequency_cm-1": 725, "symmetry": "Ag", "relative_intensity": null, "raman_active": true, "kinetic_energy": "O 43%, P 37%, H 21%", "motion": "stretches P–O"}, {"frequency_cm-1": 730, "symmetry": "Au", "relative_intensity": 3, "raman_active": false, "kinetic_energy": "O 46%, P 40%", "motion": "stretches P–O"}, {"frequency_cm-1": 788, "symmetry": "Ag", "relative_intensity": null, "raman_active": true, "kinetic_energy": "H 90%", "motion": "turns H₂O groups"}, {"frequency_cm-1": 789, "symmetry": "Au", "relative_intensity": 6, "raman_active": false, "kinetic_energy": "H 87%", "motion": "turns H₂O groups"}, {"frequency_cm-1": 806, "symmetry": "Ag", "relative_intensity": null, "raman_active": true, "kinetic_energy": "H 80%, O 15%", "motion": "turns H₂O groups"}, {"frequency_cm-1": 808, "symmetry": "Au", "relative_intensity": 2, "raman_active": false, "kinetic_energy": "H 91%", "motion": "turns H₂O groups"}, {"frequency_cm-1": 897, "symmetry": "Ag", "relative_intensity": null, "raman_active": true, "kinetic_energy": "O 70%, P 21%", "motion": "stretches P–O antisymmetrically"}, {"frequency_cm-1": 900, "symmetry": "Au", "relative_intensity": 4, "raman_active": false, "kinetic_energy": "H 95%", "motion": "bends H₂P₂O₇ groups"}, {"frequency_cm-1": 912, "symmetry": "Au", "relative_intensity": 26, "raman_active": false, "kinetic_energy": "O 73%, P 24%", "motion": "stretches P–O antisymmetrically"}, {"frequency_cm-1": 923, "symmetry": "Ag", "relative_intensity": null, "raman_active": true, "kinetic_energy": "H 81%, O 16%", "motion": "bends H₂P₂O₇ groups"}, {"frequency_cm-1": 954, "symmetry": "Au", "relative_intensity": 6, "raman_active": false, "kinetic_energy": "O 59%, H 24%, P 16%", "motion": "stretches P–O"}, {"frequency_cm-1": 961, "symmetry": "Ag", "relative_intensity": null, "raman_active": true, "kinetic_energy": "O 87%", "motion": "stretches P–O"}, {"frequency_cm-1": 979, "symmetry": "Au", "relative_intensity": 10, "raman_active": false, "kinetic_energy": "H 66%, O 31%", "motion": "bends H₂P₂O₇ groups"}, {"frequency_cm-1": 980, "symmetry": "Ag", "relative_intensity": null, "raman_active": true, "kinetic_energy": "H 47%, O 37%, P 17%"}, {"frequency_cm-1": 982, "symmetry": "Au", "relative_intensity": 1, "raman_active": false, "kinetic_energy": "O 74%, P 23%", "motion": "stretches P–O"}, {"frequency_cm-1": 995, "symmetry": "Ag", "relative_intensity": null, "raman_active": true, "kinetic_energy": "H 49%, O 35%, P 16%"}, {"frequency_cm-1": 1069, "symmetry": "Ag", "relative_intensity": null, "raman_active": true, "kinetic_energy": "O 65%, P 30%", "motion": "stretches P–O"}, {"frequency_cm-1": 1086, "symmetry": "Au", "relative_intensity": 24, "raman_active": false, "kinetic_energy": "O 63%, P 33%", "motion": "stretches P–O"}, {"frequency_cm-1": 1099, "symmetry": "Au", "relative_intensity": 2, "raman_active": false, "kinetic_energy": "O 67%, P 32%", "motion": "stretches P–O symmetrically"}, {"frequency_cm-1": 1118, "symmetry": "Ag", "relative_intensity": null, "raman_active": true, "kinetic_energy": "O 63%, P 35%", "motion": "stretches P–O"}, {"frequency_cm-1": 1175, "symmetry": "Ag", "relative_intensity": null, "raman_active": true, "kinetic_energy": "O 56%, P 41%", "motion": "stretches P–O antisymmetrically"}, {"frequency_cm-1": 1183, "symmetry": "Au", "relative_intensity": 14, "raman_active": false, "kinetic_energy": "O 56%, P 40%", "motion": "stretches P–O antisymmetrically"}, {"frequency_cm-1": 1197, "symmetry": "Au", "relative_intensity": 17, "raman_active": false, "kinetic_energy": "O 55%, P 42%", "motion": "stretches P–O antisymmetrically"}, {"frequency_cm-1": 1223, "symmetry": "Ag", "relative_intensity": null, "raman_active": true, "kinetic_energy": "O 55%, P 41%", "motion": "stretches P–O antisymmetrically"}, {"frequency_cm-1": 1305, "symmetry": "Ag", "relative_intensity": null, "raman_active": true, "kinetic_energy": "H 91%", "motion": "bends H₂P₂O₇ groups"}, {"frequency_cm-1": 1311, "symmetry": "Au", "relative_intensity": 4, "raman_active": false, "kinetic_energy": "H 92%", "motion": "bends H₂P₂O₇ groups"}, {"frequency_cm-1": 1362, "symmetry": "Au", "relative_intensity": 7, "raman_active": false, "kinetic_energy": "H 89%", "motion": "bends H₂P₂O₇ groups"}, {"frequency_cm-1": 1364, "symmetry": "Ag", "relative_intensity": null, "raman_active": true, "kinetic_energy": "H 90%", "motion": "bends H₂P₂O₇ groups"}, {"frequency_cm-1": 1685, "symmetry": "Au", "relative_intensity": 3, "raman_active": false, "kinetic_energy": "H 94%", "motion": "bends H₂O groups"}, {"frequency_cm-1": 1687, "symmetry": "Ag", "relative_intensity": null, "raman_active": true, "kinetic_energy": "H 94%", "motion": "bends H₂O groups"}, {"frequency_cm-1": 2539, "symmetry": "Ag", "relative_intensity": null, "raman_active": true, "kinetic_energy": "H 92%", "motion": "stretches O–H"}, {"frequency_cm-1": 2596, "symmetry": "Au", "relative_intensity": 83, "raman_active": false, "kinetic_energy": "H 92%", "motion": "stretches O–H"}, {"frequency_cm-1": 2627, "symmetry": "Au", "relative_intensity": 100, "raman_active": false, "kinetic_energy": "H 92%", "motion": "stretches O–H"}, {"frequency_cm-1": 2641, "symmetry": "Ag", "relative_intensity": null, "raman_active": true, "kinetic_energy": "H 92%", "motion": "stretches O–H"}, {"frequency_cm-1": 3412, "symmetry": "Ag", "relative_intensity": null, "raman_active": true, "kinetic_energy": "H 95%", "motion": "stretches O–H"}, {"frequency_cm-1": 3414, "symmetry": "Au", "relative_intensity": 26, "raman_active": false, "kinetic_energy": "H 95%", "motion": "stretches O–H"}, {"frequency_cm-1": 3444, "symmetry": "Ag", "relative_intensity": null, "raman_active": true, "kinetic_energy": "H 93%", "motion": "stretches O–H"}, {"frequency_cm-1": 3445, "symmetry": "Au", "relative_intensity": 38, "raman_active": false, "kinetic_energy": "H 93%", "motion": "stretches O–H"}]}, "structure": {"cell": {"a": 6.829, "b": 7.374, "c": 7.58, "alpha": 80.6, "beta": 72.13, "gamma": 82.76}, "sites": [["K", "2i", 0.3832, 0.7593, 0.2063], ["Mg", "1a", 0, 0, 0], ["H", "2i", 0.118, 0.3119, 0.782], ["H", "2i", 0.1298, 0.1748, 0.6406], ["H", "2i", 0.2552, 0.4499, 0.0288], ["H", "2i", 0.4463, 0.2259, 0.4248], ["P", "2i", 0.1772, 0.2237, 0.2532], ["P", "2i", 0.2514, 0.6845, 0.7413], ["O", "2i", 0.056, 0.2047, 0.7668], ["O", "2i", 0.0642, 0.7269, 0.6483], ["O", "2i", 0.2005, 0.1032, 0.1053], ["O", "2i", 0.2372, 0.8215, 0.8712], ["O", "2i", 0.2477, 0.4852, 0.83], ["O", "2i", 0.2644, 0.1432, 0.4108], ["O", "2i", 0.2707, 0.4125, 0.1609], ["O", "2i", 0.4365, 0.7101, 0.5601]], "relaxed_in": "r²SCAN", "starting_structure": "a measured one from the Crystallography Open Database"}, "ground_state": {"method": "r²SCAN", "program": "dft", "energy_above_hull_meV_per_atom": 0, "magnetic_order": "none"}, "notes_on_the_results": {"notes": ["The second strongest line, at 2596 cm⁻¹, is 83% as strong as the strongest, so a small error could make them change places.", "The Born charges, as means over directions and each element's atoms, are 1.22 for K, 2.13 for Mg, 0.73 for H, 3.24 for P and −1.46 for O. A line's dipole needn't follow from the mean Born charges, since their principal values run from 0.26 to 2.09 for H and from −3.00 to −0.79 for O.", "A proton lies in a short hydrogen bond, which harmonic vibrations describe poorly."]}, "run_times": {"this_property": ["r²SCAN DFPT Γ-point phonons, permittivity and Born charges with their ground state (31 atoms, 36 k-points, further k-points of its own for the field's response): 91 s on 16 vCPUs (AMD EPYC)."]}}